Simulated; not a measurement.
{"formula": "Ba3Sb2O", "space_group": "Pbam", "property": "doping limits", "method": {"name": "r²SCAN+rVV10 supercells of the charged native defects, at one k-point, corrected for their size, and set against HSE06's band edges", "program": "VASP 6.6.1, with our DFT code for the band edges and the permittivity, and pydefect 0.10.1 for the correction", "known_error": "Where two crystals' limits differed by 0.75 eV or more, the one with the lower value had reached the higher measured carrier density in 26 of 26 p-type pairs, mostly against three oxides, and 36 of 47 n-type ones, and in wide gaps the limits can be too hopeful by 0.7 eV or more."}, "notes": ["The limits are from vacancies of Ba, Sb and O; the vacancy of a whole Sb₂ group; interstitial Ba, Sb and O; the antisites Ba on Sb, Ba on O, Sb on Ba, Sb on O, O on Ba and O on Sb. Net charges are in brackets, with any spin. The elements' usual charges are no guide here, so each is taken with its electrons paired at growing charges of both signs, up to one that is too great for it, and beyond 4 only as far as its ions' full charges lead. One that involves only Ba keeps its usual charge, though. Unpaired electrons are tried where one of those states has a level for them. A listed state needn't be the defect's stable one anywhere in the gap, and at a high charge may include carriers that the host traps beside it. A defect that rebuilds its bonds in a way that wasn't calculated may cost less, which would make a limit too hopeful. No group was calculated as an interstitial. The supercell has 48 atoms, and its images lie 10.2 Å apart. There, at one mean-value k-point, away from Γ, VASP relaxed 197 defect structures with PBEsol, and then, with r²SCAN+rVV10, each defect's best at each charge that it held. A relaxation stops, often at its first step in the second functional, once it is predicted to gain under 4 meV more in the first or 8 meV in the second, and that gain is counted. One that runs out of steps may have up to 50 meV left. The size correction (after Kumagai and Oba) uses a static permittivity of 15.3 to 17.3 by axis.", "A limit is the Fermi level at which the first of these native defects costs nothing, and says nothing of whether a dopant dissolves or is shallow.", "The remaining notes are on the crystal's structure and ground state.", "Without spin–orbit coupling, a narrow gap in r²SCAN+rVV10 of a compound of Sb, Te, Hg or Tl can be too wide as well as too narrow."], "values": {"host_band_gap_eV": 0.95, "p_type_limit_above_valence_band_eV": -0.09, "n_type_limit_below_conduction_band_eV": -0.34, "growth_for_these_limits": "the best for each doping"}, "structure": {"cell": {"a": 12.45, "b": 12.689, "c": 5.087}, "sites": [["Ba", "4g", 0.0289, 0.1734, 0], ["Ba", "4g", 0.1812, 0.5157, 0], ["Ba", "4h", 0.2445, 0.7391, 0.5], ["Sb", "4h", 0.0121, 0.3879, 0.5], ["Sb", "4h", 0.1121, 0.9785, 0.5], ["O", "4g", 0.2299, 0.1942, 0]], "relaxed_in": "r²SCAN+rVV10", "starting_structure": "a measured one from the Crystallography Open Database"}, "ground_state": {"method": "r²SCAN+rVV10", "program": "our DFT code", "energy_above_hull_meV_per_atom": 0, "magnetic_order": "none"}, "notes_on_the_results": {"notes": ["Aligned by the mean electrostatic potential, HSE06's valence-band top lies 0.20 eV below r²SCAN+rVV10's, and its conduction-band bottom 0.17 eV above r²SCAN+rVV10's, whose gap is 0.59 eV with the supercell's settings. These values leave out spin–orbit coupling, which narrows the ground state's gap by 0.05 eV. The chemical potentials are bounded by the crystal's competing phases, calculated in our DFT code with r²SCAN+rVV10 at 0 K, and by O₂ at 1000 K and 1 bar, with free energies from CODATA and the NIST-JANAF tables. Any lower form of its own formula is ignored.", "p-type limit: −0.09 eV, counted from the valence-band top into the gap, and so inside the band. Only with the Fermi level there would the O vacancy (2+) cost nothing. By HSE06's edges that is too near the edge to tell whether p-type doping is hindered. This is in the growth that favours p-type doping most, with chemical potentials, counted from the elements at 0 K, of −2.27 eV for Ba, −0.26 eV for Sb and −3.39 eV for O, in equilibrium with solid BaO from the Materials Project and solid Ba₃Sb₄O from the Materials Project.", "In that growth, with the Fermi level at the valence-band top, the formation energies, in the order in which the donors would pin it, are 0.17 eV for the O vacancy (2+), 1.09 eV for Sb on O (3+), 1.32 eV for Sb on O (2+, spin 1/2), 0.67 eV for Sb on Ba (+), 2.06 eV for interstitial Sb (3+), 0.79 eV for the Sb vacancy (+), 1.80 eV for interstitial Sb (2+, spin 1/2), 3.80 eV for Ba on O (4+), 2.90 eV for Ba on Sb (3+), 4.73 eV for the Sb₂ vacancy (4+), 2.43 eV for interstitial Ba (2+), 3.73 eV for the Sb₂ vacancy (3+, spin 1/2), 2.74 eV for interstitial O (2+), 4.22 eV for Ba on O (3+, spin 1/2), 1.50 eV for O on Sb (+), 1.57 eV for interstitial Sb (+), 1.59 eV for Sb on O (+), 3.37 eV for the Sb₂ vacancy (2+), 4.80 eV for Ba on O (2+), 2.42 eV for interstitial O (+, spin 1/2), 3.74 eV for the Sb₂ vacancy (+, spin 1/2) and 3.84 eV for Ba on Sb (+). Where a defect costs more at a greater charge, by these energies it never takes that charge with the Fermi level in the gap. Around the O vacancy (2+), its 4 nearest Ba (at first 2.52 to 2.63 Å away) move by 0.1 to 0.8 Å outwards.", "n-type limit: −0.34 eV, counted from the conduction-band bottom into the gap, and so inside the band. Only with the Fermi level there would the Ba vacancy (2−) cost nothing. This is in the growth that favours n-type doping most, with chemical potentials, counted from the elements at 0 K, of −1.98 eV for Ba, −0.49 eV for Sb and −3.81 eV for O, in equilibrium with solid Ba₄Sb₂O (structure by analogy) and solid Ba₅Sb₄ from the Materials Project. The limit depends on how stable solid Ba₄Sb₂O really is, for which only a predicted structure was used.", "In that growth, with the Fermi level at the conduction-band bottom, the formation energies, in the order in which the acceptors would pin it, are 0.68 eV for the Ba vacancy (2−), 1.10 eV for Sb on Ba (3−), 0.92 eV for interstitial O (2−), 1.80 eV for O on Sb (3−), 1.29 eV for O on Sb (2−, spin 1/2), 1.39 eV for Sb on Ba (2−, spin 1/2), 2.96 eV for O on Ba (4−), 2.44 eV for O on Ba (3−, spin 1/2), 2.45 eV for interstitial Sb (3−), 2.02 eV for O on Ba (2−), 1.03 eV for O on Sb (−), 1.31 eV for Sb on Ba (−), 1.34 eV for interstitial O (−, spin 1/2), 1.49 eV for the Ba vacancy (−, spin 1/2), 1.50 eV for Sb on O (−), 4.96 eV for Ba on Sb (3−), 1.91 eV for interstitial Sb (−), 3.99 eV for the Sb₂ vacancy (2−), 4.08 eV for Ba on Sb (2−, spin 1/2), 2.66 eV for O on Ba (−, spin 1/2), 3.71 eV for Ba on Sb (−) and 3.76 eV for the Sb₂ vacancy (−, spin 1/2). Where a defect costs more at a greater charge, by these energies it never takes that charge with the Fermi level in the gap. Around the Ba vacancy (2−), one O atom nearby moves 1.0 Å away from the site, and then has 4 Ba at 2.52 to 2.73 Å.", "The Sb vacancy (3+), the Sb vacancy (2+), the O vacancy (4+), the O vacancy (3+), the Sb₂ vacancy (6+), the Sb₂ vacancy (5+), interstitial O (4+), interstitial O (3+), Ba on Sb (5+), Ba on Sb (4+), Sb on Ba (3+), Sb on Ba (2+), O on Ba (2+), O on Ba (+), O on Sb (3+) and O on Sb (2+) are left out, since each doesn't hold that charge here, and takes electrons from the valence band or from distant atoms. Ba on Sb (2+), the Sb vacancy (−), the O vacancy (2−), the O vacancy (−), the Sb₂ vacancy (4−), the Sb₂ vacancy (3−), interstitial Sb (2−), interstitial O (4−), interstitial O (3−), Ba on O (2−), Ba on O (−), Sb on Ba (5−), Sb on Ba (4−), Sb on O (3−) and Sb on O (2−) are left out, since each doesn't hold that charge here, and gives electrons to the conduction band or to distant atoms. Whether a defect holds a charge was tested only in PBEsol or r²SCAN, so a state that is left out might be held with the Fermi level between r²SCAN's band edge and HSE06's. Both limits lie beyond r²SCAN's own band edges, so such a state could pin the Fermi level sooner. A hole or an electron in a wide orbital that is made of a band's own states is taken to move with that band's edge from r²SCAN to HSE06. The formation energies above include that change, which is 0.40 eV for the Sb₂ vacancy (4+), 0.20 eV for the Sb₂ vacancy (3+, spin 1/2), 0.33 eV for Ba on O (2+), 0.17 eV for Ba on O (3+, spin 1/2), 0.20 eV for the Ba vacancy (−, spin 1/2), 0.33 eV for the Sb₂ vacancy (2−), 0.33 eV for interstitial Sb (3−), 0.33 eV for Ba on Sb (3−) and 0.17 eV for O on Ba (3−, spin 1/2)."]}, "run_times": {"this_property": ["Our DFT code, r²SCAN single point (24 atoms, 12 k-points): 23 s on 4 vCPUs (AMD EPYC).", "Our DFT code, r²SCAN single point (24 atoms, 72 k-points): 17 s on 16 vCPUs (AMD EPYC).", "Our DFT code, r²SCAN single point with band energies, 4 runs (24 atoms, 32 k-points): from 22 s (bands at 34 k-points) to 46 s (bands at 67 k-points) on 16 vCPUs (AMD EPYC), summing to 1.9 min.", "Our DFT code, HSE06 single point with band energies (24 atoms, 8 k-points, bands at 4 k-points): 3.8 min on 32 vCPUs (AMD EPYC).", "Our DFT code, r²SCAN single point with band energies (24 atoms, 32 k-points, bands at 4 k-points): 16 s on 16 vCPUs (AMD EPYC).", "Our DFT code, r²SCAN DFPT Γ-point phonons, permittivity and Born charges with their ground state (24 atoms, 72 k-points, further k-points of its own for the field's response): 7.5 min on 16 vCPUs (AMD EPYC).", "pydefect, finite-size charge corrections, 242 runs: 2 to 4 s each on 4 vCPUs, summing to 8.8 min.", "Its runs, timed or not, include those on the perfect crystal, and any on an element, but not those behind its hull of competing phases."]}}